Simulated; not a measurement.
{"formula": "V2MoPt", "space_group": "P4/mmm", "property": "Bader charges", "method": {"name": "r²SCAN, with Bader's analysis of the density", "program": "our DFT code", "known_error": "In our tests on over 100 crystals, our DFT code's and VASP's mean charges of an element differed by 0.01 e in the median, and by about 0.3 e at most, in perchlorates, where our DFT code's match a calculation with all the electrons."}, "notes": ["A Bader charge is not an oxidation state: in a salt it's usually smaller, and in an alloy it also counts how the atoms share the space.", "Our own script averages the atoms' charges, and gives any maximum of the density on a bond between two like atoms of a non-metal or metalloid to those atoms.", "Electrons between the atoms, as in an electride, count as an atom's unless the density has a maximum there.", "The values leave out spin–orbit coupling.", "The remaining notes are on the crystal's structure and ground state.", "r²SCAN can give a metal moments that are too large, or that the real one lacks, and can choose the wrong order."], "caution": "The crystal's structure or ground state is in some doubt; see the notes after the results.", "values": {"mean_charges_e": {"V": 0.95, "Mo": -0.47, "Pt": -1.42}, "mean_basin_volumes_Å3": {"V": 10.1, "Mo": 16.9, "Pt": 20.5}}, "structure": {"cell": {"a": 3.097, "c": 6.006}, "sites": [["V", "2g", 0, 0, 0.2378], ["Mo", "1c", 0.5, 0.5, 0], ["Pt", "1d", 0.5, 0.5, 0.5]], "relaxed_in": "r²SCAN", "starting_structure": "a calculated one from the Alexandria database"}, "ground_state": {"method": "r²SCAN", "program": "our DFT code", "energy_above_hull_meV_per_atom": 116, "magnetic_order": "antiferromagnetic", "kind_of_order_is_decided_in_this_method": false}, "notes_on_the_results": {"notes": ["The remaining notes are on the crystal's structure and ground state.", "The magnetic order is undecided, since the lowest states are too close to rank with confidence."]}, "run_times": {"this_property": ["Our DFT code, r²SCAN single point with Bader charges (8 atoms, 1,800 k-points, spin-polarised): 31 s on 16 vCPUs (Intel Xeon)."]}}